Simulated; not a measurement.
{"formula": "NbRhPt4", "space_group": "Cmmm", "property": "surface energy and work function", "of": {"face": "(0 1 0)", "termination": "2 Pt, with NbRh at 1.92 Å beneath it as cut"}, "method": {"name": "r²SCAN on a slab", "program": "dft", "known_error": "In our r²SCAN tests, work functions were 0.2 eV too low on average and up to 0.7 (37 faces of 16 crystals), and five elements' mean surface energies within 21% of measurement; compounds' are untested."}, "notes": ["The surface stress is rough: in our test on one face of a metal, it went from 0.8 to 1.9 N/m with the mesh and the thickness.", "The cut breaks 51.9 Pt–Pt (2.83 to 2.93 Å) bonds per nm², for the two new faces together.", "The slab is bare and stoichiometric. A learned potential (PET-OMat) chose its cut and starting positions, from which r²SCAN relaxed it. A reconstruction may have been missed, and no other thickness was tried.", "The values leave out spin–orbit coupling."], "caution": "Some of these results are doubtful; see the notes after them.", "values": {"surface_energy_J_per_m2": 1.66, "work_function_eV": 4.9, "tensile_surface_stress_averaged_over_directions_N_per_m": 1.1, "outer_atoms_move_out_from_slab_middle_A": {"Pt": -0.06}}, "structure": {"cell": {"a": 3.908, "b": 11.898, "c": 3.942}, "sites": [["Nb", "2a", 0, 0, 0], ["Rh", "2c", 0.5, 0, 0.5], ["Pt", "4i", 0, 0.3416, 0], ["Pt", "4j", 0, 0.1638, 0.5]], "relaxed_in": "r²SCAN", "starting_structure": "a guess, made by putting other elements into another crystal's structure, and relaxing or resizing it with learned potentials", "slab": {"atoms": 12, "thickness_A": 11.9, "surface_cell": {"a": 3.91, "b": 3.94, "gamma": 90.0}}}, "ground_state": {"method": "r²SCAN", "program": "dft", "energy_above_hull_meV_per_atom": 0, "magnetic_order": "ferromagnetic", "kind_of_order_is_decided_in_this_method": false}, "notes_on_the_results": {"notes": ["The slab loses the crystal's weak moments, of up to 0.21 μB, so its energy is counted from the crystal without them. A run can lose moments even where they would lower its energy, so a slab with moments may be lower.", "The remaining notes are on the crystal's structure and ground state.", "The magnetic order is undecided, since the lowest states are too close to rank with confidence. DFT often gives a metal weak moments that the real one lacks, so this one's may not be real.", "The moments vanish in a run with spin–orbit coupling, so the magnetic order that is given may exist only without it."]}, "run_times": {"this_property": ["The learned potential PET-OMat, first guess at the structure, which DFT may not use (6 atoms): 7 s on 4 vCPUs (Intel Xeon).", "The learned potential PET-OMat, screening and relaxations of candidate slabs, 3 runs (at most 96 atoms): from 28 s (1 face) to 94 s (13 faces) on 16 vCPUs, summing to 2.5 min.", "r²SCAN relaxation in a fixed cell, 7 runs (spin-polarised, cell with vacuum): from 30 s (12 atoms, 100 k-points, 5 steps) to 5.1 min (36 atoms, 30 k-points, 6 steps) on 16 vCPUs, summing to 13 min.", "r²SCAN single point, 2 runs: 94 s (6 atoms, 2,156 k-points) and 95 s (12 atoms, 196 k-points, cell with vacuum) on 4 vCPUs (Intel Xeon).", "r²SCAN single point, 12 runs: from 20 s (6 atoms, 3,332 k-points, spin-polarised) to 81 s (18 atoms, 196 k-points, spin-polarised, cell with vacuum) on 16 vCPUs, summing to 8.0 min.", "Together these used 6.5 vCPU-hours.", "These runs were for 4 cuts of its faces together."]}}